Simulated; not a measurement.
{"formula": "Al2P2Se6", "space_group": "R3", "property": "one free layer's structure and bands, and the energy to peel it off the crystal", "method": {"name": "r²SCAN+rVV10, with HSE06 for the gap that is marked so", "program": "dft", "known_error": "In our tests its exfoliation energies lay within the wide scatter of measurements for three crystals and 35% under the one measurement for a fourth, the gaps of 11 monolayers were on average a fifth narrower than tunnelling spectra give on a substrate (which itself narrows them), and the ionisation energies of three dichalcogenides were within 0.15 eV of the usual values on a substrate, so that with the narrow gaps their affinities came out 0.4 to 0.6 eV too large, while wide-gap BN's ionisation energy was 1.5 eV too small. Those tests were all without HSE06."}, "notes": ["A layer's two faces differ, and the crystal's layers all point one way, so the free layer's energy includes that of the field across it, which the crystal lacks.", "Here k is in the reciprocal vectors of the layer's cell.", "The layer is polar, so its ionisation energies and affinities are for its lower face and then its upper one, by the heights in its structure.", "The layer's values leave out spin–orbit coupling.", "The shortest contact between the crystal's layers is Se–Se.", "The layer was relaxed with about 14 Å of vacuum between its images, keeping its symmetry, and wasn't tested for distortions or unstable vibrations. Its cell is converged to about 0.3% by its stress, with any steps made between relaxations in fixed cells.", "The space group and the ground state are the bulk crystal's, as are the sizes of the errors in the later notes, though their warnings about the method hold for the layer too."], "caution": "Some of these results are doubtful; see the notes after them.", "values": {"exfoliation_energy_meV_per_Å2": 17.8, "exfoliation_energy_meV_per_atom": 64, "exfoliation_energy_from_a_better_stacking_meV_per_Å2": 20.0, "layer_band_gap_eV": 0.99, "layer_gap_is_direct": false, "layer_least_direct_gap_eV": 1.39, "layer_valence_top_at": "a point near k = (0.21, 0.01)", "layer_conduction_bottom_at": "Γ", "layer_band_gap_hse06_eV": 1.34, "layer_ionisation_energy_eV": [5.19, 4.74], "layer_electron_affinity_eV": [4.2, 3.75], "layer_step_in_vacuum_level_eV": 0.45, "layer_magnetic_order": "none", "layer_thickness_between_outermost_nuclei_Å": 3.17, "layer_strain_when_freed_percent": 0.0, "layer_spacing_in_the_crystal_Å": 6.37, "shortest_contact_between_layers_Å": 3.8}, "structure": {"free_layer": {"layer_group_in_its_standard_setting": "p31m", "cell": {"a": 6.424, "b": 6.424, "gamma": 120.0}, "columns": ["element", "x", "y", "height_Å"], "atoms": [["Al", 0.3333, 0.6667, -0.001], ["Al", 0.6667, 0.3333, -0.001], ["P", 0.0, 0.0, -1.584], ["P", 0.0, 0.0, 0.707], ["Se", 0.0, 0.384, -1.449], ["Se", 0.384, 0.0, -1.449], ["Se", 0.616, 0.616, -1.449], ["Se", 0.0, 0.6768, 1.584], ["Se", 0.3232, 0.3232, 1.584], ["Se", 0.6768, 0.0, 1.584]], "relaxed_in": "r²SCAN+rVV10"}, "bulk_crystal": {"cell": {"a": 6.424, "c": 19.122}, "sites": [["Al", "3a", 0, 0, 0], ["Al", "3a", 0, 0, 0.3334], ["P", "3a", 0, 0, 0.5826], ["P", "3a", 0, 0, 0.7029], ["Se", "9b", -0.0021, 0.6747, 0.7488], ["Se", "9b", 0.0492, 0.3335, 0.9237]], "relaxed_in": "r²SCAN+rVV10", "starting_structure": "a calculated one from the Open Quantum Materials Database"}}, "ground_state": {"method": "r²SCAN+rVV10", "program": "dft", "energy_above_hull_meV_per_atom": 86, "magnetic_order": "none"}, "notes_on_the_results": {"notes": ["By an estimate from runs of rigid layers, the crystal would gain 2.2 meV/Å² by sliding its layers to another stacking.", "Where the edges lie is less sure than the gap, since other valleys may come close.", "In HSE06, by the DFT code, at the same positions and without spin–orbit coupling or a dipole correction, the layer's gap is 1.34 eV, indirect by 0.46 eV. The crystal's gap in HSE06 is 1.11 eV.", "The remaining notes are on the crystal's structure and ground state.", "At its size, the gap in r²SCAN+rVV10 is typically 20 to 40% too narrow, by our tests, and can be under half the real one."]}, "run_times": {"this_property": ["r²SCAN+rVV10 single point, 6 runs (10 atoms): from 11 s to 34 s (both of those: 150 k-points) on 4 vCPUs (AMD EPYC), summing to 1.9 min.", "r²SCAN+rVV10 single point (10 atoms, 150 k-points): 11 s on 16 vCPUs (AMD EPYC).", "r²SCAN+rVV10 relaxation in a fixed cell, 2 runs (10 atoms, 25 k-points, cell with vacuum): 20 s (7 steps) and 22 s (5 steps) on 4 vCPUs (AMD EPYC).", "r²SCAN+rVV10 single point with band energies, 3 runs (10 atoms, 25 k-points, cell with vacuum): from 10 s (bands at 30 k-points) to 17 s (bands at 66 k-points) on 16 vCPUs (AMD EPYC), summing to 41 s.", "HSE06 single point with band energies (10 atoms, 48 k-points, bands at 4 k-points): 50 s on 32 vCPUs (AMD EPYC).", "HSE06 single point with band energies (10 atoms, 81 k-points, bands at 3 k-points): 35 s on 16 vCPUs (AMD EPYC).", "Together these used 60 vCPU-minutes."]}}